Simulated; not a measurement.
{"formula": "LaAuZnAs2", "space_group": "P3m1", "property": "relaxed structure and formation energy", "method": {"name": "r²SCAN", "program": "dft", "known_error": "On compounds other than oxides and halides in our tests, it missed measured formation enthalpies by 0.06 eV per atom and volumes by 1.6% on average. Its competing phases and elements may have used any of our builds. Put on one zero, their energies agreed within 0.13 meV per atom in nine of ten, but about one magnetic run in fifty ended in another state."}, "notes": ["A learned potential took the relaxation's first steps, and DFT finished it. No distortion of lower symmetry was looked for, except any that an order of spins or orbitals brings, so the crystal may be unstable against one.", "The values with spin–orbit coupling rest on a further run, with no atom moved. All the others leave it out.", "The hull is built from a list of measured and predicted phases of these elements, in the same method. Most of those were relaxed by a learned potential and then loosely by DFT, which in a few left the potential's cell as it was.", "In our tests the cohesive energies of 22 transition metals missed by 0.4 eV per atom on average, and a compound carries its elements' errors in proportion.", "The states at the Fermi level are averaged over about 0.1 eV.", "A label such as As1 counts that element's sites, in the structure's order.", "Our list of phases has no other structure of this formula, so none was compared."], "caution": "Some of these results are doubtful; see the notes after them.", "values": {"formation_energy_eV_per_atom": -0.814, "energy_above_hull_meV_per_atom": 42, "cohesive_energy_eV_per_atom": 3.73, "band_gap_eV": 0.0, "states_at_fermi_level_per_eV_per_atom": 0.03, "unenhanced_sommerfeld_coefficient_mJ_per_K2_per_mol_of_atoms": 0.07, "density_g_per_cm3": 8.03, "volume_Å3_per_atom": 22.8, "magnetic_order": "none", "formation_energy_with_spin_orbit_eV_per_atom": -0.816, "band_gap_with_spin_orbit_eV": 0.0, "states_at_fermi_level_with_spin_orbit_per_eV_per_atom": 0.03, "dimensions_of_bonding": 3, "is_polar": true, "nearest_neighbours_Å": {"Au–As": 2.55, "Zn–As": 2.55, "La–As": 3.07}, "neighbours": {"La": "6 As (3 at 3.07 and 3 at 3.12 Å), 3 Au at 3.36 Å and 3 Zn at 3.66 Å [LaAs₆ octahedron]", "Au": "4 As (3 at 2.55 and 1 at 2.88 Å), 3 Zn at 3.26 Å and 3 La at 3.36 Å", "Zn": "4 As (1 at 2.55 and 3 at 2.63 Å), 3 Au at 3.26 Å and 3 La at 3.66 Å [ZnAs₄ tetrahedron]", "As1": "3 Zn at 2.63 Å, 1 Au at 2.88 Å and 3 La at 3.12 Å", "As2": "1 Zn at 2.55 Å, 3 Au at 2.55 Å and 3 La at 3.07 Å"}, "lowest_mixture_of_other_formulas": [{"formula": "LaAs", "space_group": "Fm-3m", "share_of_atoms": 0.4, "formation_energy_eV_per_atom": -1.838, "structure_is_from": "the Materials Project"}, {"formula": "ZnAs2", "space_group": "P2_1/c", "share_of_atoms": 0.3, "formation_energy_eV_per_atom": -0.223, "structure_is_from": "the Materials Project"}, {"formula": "Au5Zn3", "space_group": "Ibam", "share_of_atoms": 0.2, "formation_energy_eV_per_atom": -0.192, "structure_is_from": "the Materials Project"}, {"formula": "Au3Zn", "space_group": "Cmce", "share_of_atoms": 0.1, "formation_energy_eV_per_atom": -0.149, "structure_is_from": "the Materials Project"}], "energy_above_that_mixture_meV_per_atom": 42}, "structure": {"cell": {"a": 4.343, "c": 6.98}, "sites": [["La", "1a", 0, 0, 0], ["Au", "1b", "1/3", "2/3", 0.3201], ["Zn", "1c", "2/3", "1/3", 0.6182], ["As", "1b", "1/3", "2/3", 0.7333], ["As", "1c", "2/3", "1/3", 0.2531]], "relaxed_in": "r²SCAN", "before_relaxation": {"source": "a calculated one, made by putting other elements into a structure from the Materials Project or the Crystallography Open Database and relaxing it with the learned potential PET-OMat", "space_group": "P3m1", "cell": {"a": 4.376, "c": 7.01}, "sites": [["La", "1a", 0, 0, 0], ["Au", "1b", "1/3", "2/3", 0.3133], ["Zn", "1c", "2/3", "1/3", 0.6227], ["As", "1b", "1/3", "2/3", 0.7353], ["As", "1c", "2/3", "1/3", 0.2533]]}}, "notes_on_the_results": {"notes": ["In a separate calculation of its elastic constants at 0 K, a strain lowered the structure's energy, so it came out mechanically unstable. These values are for it undistorted.", "Through its 6 As, La shares edges with 6 La, 3 Au and 3 Zn, and corners with 6 Au and 6 Zn. Through its 4 As, Au shares edges with 3 La and 3 Zn, and corners with 6 La and 6 Au (Au–As–Au 117°). Through its 4 As, Zn shares edges with 3 La and 3 Au, and corners with 6 La and 6 Zn (Zn–As–Zn 111°).", "The formation energy is relative to double hcp La, fcc Au, hcp Zn and black As (not its usual form).", "No lower state came from starting with parallel spins.", "It has no gap, as the valence and conduction bands overlap, by at least 0.31 eV.", "With spin–orbit coupling it has no gap, as the valence and conduction bands overlap by at least 0.28 eV. Without it there is none, as they overlap by at least 0.31 eV. The two overlaps come from different k-points, so a change in them needn't all be the coupling's."]}, "run_times": {"relaxation_and_ground_state": ["r²SCAN single point, 5 runs (5 atoms): from 8 s (108 k-points, spin-polarised) to 15 s (320 k-points, spin-polarised, light settings) on 4 vCPUs (Intel Xeon), summing to 57 s.", "r²SCAN relaxation (5 atoms, 450 k-points, 6 steps): 27 s on 4 vCPUs (Intel Xeon Platinum 8488C).", "r²SCAN single point with band energies, 3 runs (5 atoms, 450 k-points): from 11 s (bands at 13 k-points) to 84 s (bands at 823 k-points) on 4 vCPUs, summing to 2.7 min.", "r²SCAN single point with density of states (5 atoms, 240 k-points, 1,920-point k-mesh for the density of states): 9 s on 4 vCPUs (AMD EPYC 9R45).", "r²SCAN+SOC single point with density of states (5 atoms, 240 k-points, 1,920-point k-mesh for the density of states): 4 s on one H100 GPU.", "r²SCAN+SOC single point with band energies (5 atoms, 240 k-points, bands at 9 k-points): 18 s on 4 vCPUs (AMD EPYC 9R45).", "Together these used 18 vCPU-minutes and 4 s of an H100."]}}